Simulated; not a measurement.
{"formula": "Pb15TiO17", "space_group": "Pmm2", "property": "dielectric response", "method": {"name": "r²SCAN perturbation theory for the field, and r²SCAN+rVV10 finite displacements for the vibrations, at 0 K", "program": "dft", "known_error": "In our tests of r²SCAN on salts of Pb or Bi, without spin–orbit coupling, the static permittivity was typically 17% from the measured one and up to 68% (12 crystals), and no electronic permittivity under 10 was compared with a measurement."}, "notes": ["But for a few atoms, the crystal's cell is nearly 8 copies of a smaller one. The smaller cell's bands and phonon branches are folded into this one's zone, so a gap may be direct, or a state or mode lie at Γ, only by that folding.", "r²SCAN can greatly overstate the polar distortion of a salt of Pb or Bi, and the frequencies and the static permittivity may then be well off.", "The indices and the reflectance, at normal incidence, hold well below the gap and above the vibrations, and the polarisability is by Clausius and Mossotti's relation. A single permittivity is a mean over directions, and the single index and the reflectance follow from the mean electronic permittivity. The principal indices are listed lowest first, and the birefringence is their spread.", "Tensors have x along a and y in the plane of a and b, and a Born tensor is that of the atom at its site's listed position, with a row for each direction of the field. An element's sites are numbered in the structure's order.", "The listed frequencies are harmonic, at Γ and transverse, with each degenerate set given once. Stability away from Γ wasn't calculated.", "The static permittivity is for a cell that keeps its shape, so it leaves out any part from a piezoelectric strain.", "The remaining notes are on the crystal's structure and ground state.", "The gap in r²SCAN+rVV10 is typically 20 to 30% too narrow, by our tests."], "caution": "Some of these results are doubtful; see the notes after them.", "structure": {"cell": {"a": 3.824, "b": 32.884, "c": 4.895}, "sites": [["Pb", "1a", 0, 0, 0], ["Pb", "2g", 0, 0.1264, 0], ["Pb", "2g", 0, 0.2527, 1], ["Pb", "2g", 0, 0.3792, 0.9961], ["Pb", "2h", 0.5, 0.0632, 0.5201], ["Pb", "2h", 0.5, 0.1896, 0.5202], ["Pb", "2h", 0.5, 0.3159, 0.52], ["Pb", "2h", 0.5, 0.4425, 0.4988], ["Ti", "1b", 0, 0.5, 0.9132], ["O", "1b", 0, 0.5, 0.2666], ["O", "1c", 0.5, 0, 0.7419], ["O", "1d", 0.5, 0.5, 0.7923], ["O", "2g", 0, 0.0632, 0.7782], ["O", "2g", 0, 0.1895, 0.7782], ["O", "2g", 0, 0.3159, 0.7779], ["O", "2g", 0, 0.444, 0.7815], ["O", "2h", 0.5, 0.1264, 0.742], ["O", "2h", 0.5, 0.2528, 0.742], ["O", "2h", 0.5, 0.379, 0.74]], "relaxed_in": "r²SCAN+rVV10", "starting_structure": "a calculated one from the Materials Project"}, "values": {"static_permittivity": 18.2, "electronic_permittivity": 6.09, "ionic_permittivity": 12.1, "refractive_index": 2.47, "principal_refractive_indices": [2.386, 2.5, 2.518], "birefringence": 0.132, "reflectance_below_the_gap": 0.179, "electronic_polarisability_Å3_per_formula_unit": 92.5, "static_permittivity_tensor": [[19.2, 0, 0], [0, 25.8, 0], [0, 0, 9.48]], "electronic_permittivity_tensor": [[6.25, 0, 0], [0, 6.34, 0], [0, 0, 5.69]], "born_charges_e": [{"site": "Pb1", "mean": 2.91, "tensor": [[3.17, 0, 0], [0, 3.21, 0], [0, 0, 2.37]]}, {"site": "Pb2", "mean": 2.91, "tensor": [[3.17, 0, 0], [0, 3.21, 0], [0, 0, 2.37]]}, {"site": "Pb3", "mean": 2.92, "tensor": [[3.17, 0, 0], [0, 3.22, 0], [0, 0, 2.37]]}, {"site": "Pb4", "mean": 3.0, "tensor": [[3.27, 0, 0], [0, 3.4, 0.12], [0, -0.05, 2.34]]}, {"site": "Pb5", "mean": 2.91, "tensor": [[3.17, 0, 0], [0, 3.21, 0], [0, 0, 2.37]]}, {"site": "Pb6", "mean": 2.91, "tensor": [[3.17, 0, 0], [0, 3.21, 0], [0, 0, 2.36]]}, {"site": "Pb7", "mean": 2.89, "tensor": [[3.13, 0, 0], [0, 3.18, 0.01], [0, 0.02, 2.36]]}, {"site": "Pb8", "mean": 3.27, "tensor": [[3.32, 0, 0], [0, 3.61, -0.12], [0, -0.62, 2.87]]}, {"site": "Ti", "mean": 4.86, "tensor": [[4.75, 0, 0], [0, 5.23, 0], [0, 0, 4.59]]}, {"site": "O1", "mean": -2.51, "tensor": [[-1.71, 0, 0], [0, -1.74, 0], [0, 0, -4.07]]}, {"site": "O2", "mean": -2.91, "tensor": [[-3.17, 0, 0], [0, -3.21, 0], [0, 0, -2.37]]}, {"site": "O3", "mean": -2.95, "tensor": [[-3.97, 0, 0], [0, -3.04, 0], [0, 0, -1.85]]}, {"site": "O4", "mean": -2.91, "tensor": [[-3.17, 0, 0], [0, -3.21, 0], [0, 0, -2.37]]}, {"site": "O5", "mean": -2.91, "tensor": [[-3.17, 0, 0], [0, -3.21, 0], [0, 0, -2.37]]}, {"site": "O6", "mean": -2.91, "tensor": [[-3.15, 0, 0], [0, -3.25, -0.03], [0, 0.02, -2.35]]}, {"site": "O7", "mean": -3.04, "tensor": [[-2.91, 0, 0], [0, -4.06, -0.25], [0, -0.04, -2.14]]}, {"site": "O8", "mean": -2.91, "tensor": [[-3.17, 0, 0], [0, -3.21, 0], [0, 0, -2.37]]}, {"site": "O9", "mean": -2.92, "tensor": [[-3.17, 0, 0], [0, -3.21, 0], [0, 0, -2.36]]}, {"site": "O10", "mean": -2.91, "tensor": [[-3.2, 0, 0], [0, -3.12, -0.12], [0, 0.03, -2.42]]}], "infrared_active_frequencies_cm-1": [17, 17, 26, 30, 30, 34, 34, 46, 50, 51, 54, 55, 61, 63, 63, 68, 71, 77, 79, 84, 86, 86, 92, 92, 104, 107, 118, 122, 122, 129, 134, 139, 142, 146, 148, 149, 178, 204, 240, 249, 272, 276, 281, 298, 304, 327, 332, 339, 339, 343, 343, 348, 350, 354, 355, 358, 362, 372, 376, 386, 389, 394, 403, 407, 410, 413, 413, 420, 420, 420, 421, 423, 426, 429, 433, 436, 437, 455, 542, 573, 604, 778], "permittivity_that_each_adds": [0.0, 0.08, 0.0, 0.0, 0.0, 0.0, 0.11, 0.0, 0.08, 0.0, 0.04, 0.01, 0.0, 0.04, 0.0, 0.29, 0.0, 0.1, 0.0, 0.0, 0.02, 0.0, 0.0, 0.03, 0.01, 0.04, 0.01, 0.32, 0.04, 0.0, 0.03, 0.0, 0.02, 0.0, 0.01, 0.0, 1.83, 0.1, 2.58, 0.0, 3.93, 1.16, 0.01, 0.01, 0.0, 0.01, 0.0, 0.0, 0.0, 0.0, 0.0, 0.0, 0.0, 0.0, 0.0, 0.02, 0.0, 0.0, 0.05, 0.0, 0.0, 0.47, 0.0, 0.4, 0.0, 0.01, 0.0, 0.0, 0.0, 0.0, 0.0, 0.0, 0.0, 0.0, 0.0, 0.0, 0.0, 0.0, 0.04, 0.02, 0.09, 0.05], "other_optical_frequencies_cm-1": [25, 46, 60, 69, 76, 82, 85, 283, 308, 339, 364, 381, 397, 408], "highest_polar_longitudinal_frequency_cm-1": 791}, "ground_state": {"method": "r²SCAN+rVV10", "program": "dft", "energy_above_hull_meV_per_atom": 5, "magnetic_order": "none"}, "notes_on_the_results": {"notes": ["Light that passes straight through the layers has indices of 2.500 and 2.518, which differ by 0.018.", "For a field straight across the layers the static permittivity is 9.48. Of the 12.1 that the ions add to the mean permittivity, 3.93 comes from the vibration at 272 cm⁻¹ (kinetic energy 87% O), 2.58 from that at 240 cm⁻¹ (96% O) and 1.83 from that at 178 cm⁻¹ (53% O, 26% Pb and 21% Ti). The lowest vibration that adds 0.1 or more is at 34 cm⁻¹ (93% Pb), and adds 0.11. The polar vibrations' mean frequency, weighted by what each adds and taken over inverse squares, is 164 cm⁻¹. That leaves out those under 34 cm⁻¹, which together add only 0.09.", "The lowest optical vibration's kinetic energy is 89% Pb, and the highest one's 76% O and 24% Ti.", "The lowest frequency is too near zero to tell whether the crystal would distort, since for such a vibration a real one under 20 cm⁻¹ can't be told from an imaginary one."]}, "run_times": {"this_property": ["r²SCAN+rVV10 finite-difference Γ-point phonons with their ground state (33 atoms, 36 k-points): 18 min on 16 vCPUs (AMD EPYC).", "r²SCAN DFPT permittivity and Born charges with their ground state (33 atoms, 36 k-points, further k-points of its own for the field's response): 2.2 min on 16 vCPUs (AMD EPYC).", "Together these used 5.4 vCPU-hours."]}}